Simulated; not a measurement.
{"property": "hyperfine couplings of a paramagnetic defect, as ESR and ENDOR would see them", "host": "monoclinic HfO₂", "formula": "HfO2", "defect": "F on a site of O next to Sc on a site of Hf", "symbol": "F_O–Sc_Hf", "charge": -1, "spin_S": "1/2", "lies_on": "site 2 of O's 2 kinds (3 Hf at a mean 2.08 Å in the crystal)", "method": "Every coupling is calculated by DFT, and not measured, in the plane-wave PAW program VASP 6.6.1 (a patched build), with the tensors as in Szász, Hornos, Marsman and Gali (Phys. Rev. B 88, 075202). Each is under its method's name: the screened hybrid HSE06; DD-PBE0, an unscreened hybrid with a share of 1/ε∞ = 0.22 of exact exchange (with ε∞ from r²SCAN in our DFT code); the meta-GGA r²SCAN; or the GGA PBEsol. With less exact exchange a trapped carrier tends to spread further. The cell has 144 sites, on r²SCAN's lattice from our DFT code, with the Γ point alone, a cutoff of 400 eV and the PAW files F, Hf_sv, O and Sc_sv. The starting structure and the spin came from an earlier search over sites, shapes and spins, in r²SCAN and HSE06 in our DFT code. HSE06 relaxed it at that spin, aiming at forces under 0.05 eV/Å. Each method was then made self-consistent at that one structure and spin, from HSE06's orbitals. The contact term includes VASP's perturbative term for the core's polarisation at F, O and Sc, which VASP finds with a GGA's potential in every method. It leaves out the frozen core's polarisation at Hf. No quadrupole coupling is given for Hf, as the field gradient there depends too much on the PAW file or on spin–orbit coupling. The calculation is scalar-relativistic, with no spin–orbit coupling, and so has no g shift and no orbital term. It has no vibrations either. Nuclear spins, moments and abundances are from EasySpin's table, after Stone (IAEA INDC(NDS)-0658 and 0650).", "lab_check": "Couplings of a host's own d metal, or of a guest like it, with spin in its d shell are hardly checked, and may be as poor as those of other transition metals. For transition-metal guests' own nuclei, the method missed its check against 28 measured couplings: HSE06's median error in a coupling's size was 39%, with 8 within 30%. DD-PBE0's was 39%, r²SCAN's 51% and PBEsol's 48%. Even the 16 d³ and d⁵ ions of V to Fe, which have little orbital moment, were all too small in size in HSE06, by 30 to 57%. The 5 d⁷ and d⁸ ions of Co, Ni and Cu, whose orbital term is left out, were all too large, by 15 to 216%. For nuclei other than transition-metal guests' own, the method passed its check against 73 measured couplings of 45 centres: HSE06's median error in a coupling's size was 7%, with 65 within 30%. DD-PBE0's was 7%, r²SCAN's 10% and PBEsol's 19%. HSE06's median error in 16 measured quadrupole couplings' sizes was 8%, and 58 of 71 centres had the point group of their source's model. Signs weren't checked, and many of the measured values were read from abstracts or from others' tables. Another 8 measured centres have no finished calculation.", "known_error": "In tests in HSE06 on a few centres, the largest coupling of the atom with the most spin changed by up to 7% in a cell twice as large (5 centres, in SiC, AlN, Si₃N₄ and HfO₂), by up to 3% with a higher cutoff and finer grids (9 centres), and by under 1% when relaxed further (10). In the first two of those tests, weaker couplings changed by up to 11% and 6%. All of those were at the Γ point. For five more centres in smaller cells of InGaZnO₄, In₂O₃ and ZnO, three of them at a mean-value point, the higher cutoff and finer grids changed none by over 4%. In narrower gaps the spin reaches further, and the errors are larger: for Se⁺ in Si, in PBEsol, 512 sites on a mesh changed the nearest Si's coupling by about 20%, and a weaker one by over a factor of two. Each PAW file was tested on a few small radicals or free ions, against all-electron X2C in PySCF in the same functional, with the coupling's operator by our own code. Each isotope below has VASP's error in a for the worst test with s-like spin, and for the worst with pure p or d spin, whose a comes from polarisation alone, where there was such a test. Those errors are percentages of the all-electron HSE06 value, and a positive one lies on the side away from zero. With p or d spin, much of r²SCAN's and PBEsol's difference from HSE06 in a is this error in the core's treatment, so b and the atoms' spins compare the functionals more fairly. The field gradients weren't tested in that way. Quadrupole couplings of B, Zn, Ga, Ge and In may be somewhat off. Searching 61 defects again, with three times the random moves, found a lower state at 7 of their 183 stable charges (4%).", "definitions": "Couplings are for H = S·A·I, with the state's whole spin S, and include the sign of the isotope's magnetic moment. The isotropic part a is the contact term. The axial part b is half of the dipolar principal value of largest size, so an axial tensor has a + 2b along its axis and a − b across it. At g = 2, 28.0 MHz splits a line by 1 mT. Vzz is the electric field gradient's principal value of largest size, and η is |Vxx − Vyy|/|Vzz|. In the methods other than HSE06, b and Vzz are from the principal values whose axes lie nearest to HSE06's. An atom's spin is the net spin, in electrons, of all the space that is nearer to it than to any other atom, so a vacancy's is shared among its neighbours. The parts by angular momentum are those within its PAW sphere, which misses much of a diffuse orbital and can take in some of a neighbour's. Places are in Å from the defect's middle. They and the axes are in the Cartesian frame of the primitive cell below. A small v is a vacancy.", "notes": ["Spin lies in the d shell of Hf. Except in high-spin d⁵ and octahedral d³, the missing orbital term can change its couplings by up to a factor of three, or even their sign."], "structure_in_HSE06": {"in_words": "One Sc lies on a 7-fold site of Hf, with 6 O at 2.05 to 2.31 Å and 1 F at 2.19 Å. One F lies on a 3-fold site of O, with 1 Sc at 2.19 Å, 2 Hf at 2.19 to 2.23 Å and 6 O at 2.52 to 2.82 Å. Those two atoms are 2.19 Å apart.", "atoms_as_element_x_y_z_spin": ["Sc -0.63 -0.81 0.38 0.00", "F 0.63 0.81 -0.38 0.01", "O 1.16 -1.79 0.59 0.00", "O 0.18 -0.03 2.20 0.00", "O -1.27 -2.22 -1.11 0.00", "O -1.70 -2.29 1.53 0.00", "O -2.19 0.40 1.32 0.00", "Hf 2.44 2.02 -0.15 0.28", "Hf -0.18 1.47 -2.34 0.01", "O -1.66 0.35 -1.33 0.00", "O 1.57 2.51 -1.99 0.03", "O 1.06 3.31 0.68 0.06", "O 1.01 -0.05 -2.99 0.00", "O 2.98 0.44 1.29 0.01", "O -1.21 2.98 -1.09 0.00", "O 3.40 0.32 -1.33 0.01"]}, "spin_on_all_atoms_by_element": {"HSE06": {"F": 0.01, "Hf": 0.64, "O": 0.35, "Sc": 0.0}, "DD-PBE0": {"F": 0.01, "Hf": 0.63, "O": 0.36, "Sc": 0.0}, "r²SCAN": {"F": 0.01, "Hf": 0.64, "O": 0.35, "Sc": 0.0}, "PBEsol": {"F": 0.01, "Hf": 0.62, "O": 0.36, "Sc": 0.0}}, "isotopes": {"¹⁹F": {"I": "1/2", "γ/2π_MHz/T": 40.078, "natural_abundance_percent": 100.0, "tests_on_radicals": {"with s-like spin": {"all_electron_a_in_HSE06_MHz": 999, "VASP's_error_percent": {"HSE06": -1, "r²SCAN": 7, "PBEsol": 0}}, "with pure p spin": {"all_electron_a_in_HSE06_MHz": 153, "VASP's_error_percent": {"HSE06": 32, "r²SCAN": 205, "PBEsol": 59}}, "VASP's_error_in_b_in_HSE06_percent": 1}}, "⁴⁵Sc": {"I": "7/2", "γ/2π_MHz/T": 10.359, "Q_barn": -0.22, "natural_abundance_percent": 100.0, "tests_on_radicals": {"with pure d spin": {"all_electron_a_in_HSE06_MHz": -230, "VASP's_error_percent": {"HSE06": 3, "r²SCAN": -24, "PBEsol": 4}}, "with s-like spin": {"all_electron_a_in_HSE06_MHz": 1569, "VASP's_error_percent": {"HSE06": -4, "r²SCAN": 1, "PBEsol": -4}}, "VASP's_error_in_b_in_HSE06_percent": 13}}, "¹⁷⁷Hf": {"I": "7/2", "γ/2π_MHz/T": 1.728, "Q_barn": 3.37, "natural_abundance_percent": 18.6, "tests_on_radicals": {"with pure d spin": "none", "with s-like spin": {"all_electron_a_in_HSE06_MHz": 511, "VASP's_error_percent": {"HSE06": 10, "r²SCAN": 10, "PBEsol": 12}}, "VASP's_error_in_b_in_HSE06_percent": -7}}, "¹⁷O": {"I": "5/2", "γ/2π_MHz/T": -5.774, "Q_barn": -0.0256, "natural_abundance_percent": 0.038, "tests_on_radicals": {"with s-like spin": {"all_electron_a_in_HSE06_MHz": -275, "VASP's_error_percent": {"HSE06": 3, "r²SCAN": 15, "PBEsol": 6}}, "with pure p spin": {"all_electron_a_in_HSE06_MHz": -58.8, "VASP's_error_percent": {"HSE06": 5, "r²SCAN": 69, "PBEsol": 19}}, "VASP's_error_in_b_in_HSE06_percent": 2}}}, "about_the_shells": "No symmetry was imposed on the runs. The approximate point group has those of the crystal's operations that keep the nearby atoms within 0.07 Å (0.2 Å in a flexible network, if its bonds match), and the main spins and their couplings within 15%, in HSE06 or on a mesh if one was run. Spins and tensors are averaged over it, since the supercell and its k-point often have less symmetry than the defect. Where they split like nuclei by more than that, the group found is too low. A shell is the nuclei of one element that lie about as far from the defect's middle and whose principal values match within about 5% of the largest, by symmetry or by chance. Its values are their mean, and its place, neighbours and axis are those of one of them. Only the defect's own atoms, those with the most spin and the most strongly coupled are given, and none that lies nearly as close to the defect's image in the next cell. The values are for one frozen structure, whose spin can be gathered on fewer atoms than ESR finds. A real centre that hops or tunnels between like distortions shows their average, and one on another of the host's sites may differ.", "approximate_point_group": "C1", "shells": [{"nucleus": "¹⁹F", "count": 1, "role": "the defect's own", "place_Å": "0.63 0.81 -0.38", "from_the_nearest_atom_with_the_most_spin_Å": 2.19, "neighbours": "1 Sc at 2.19 Å and 2 Hf at 2.19 to 2.23 Å", "spin_on_each_atom": {"HSE06": 0.01, "DD-PBE0": 0.01, "r²SCAN": 0.009, "PBEsol": 0.009}, "spin_in_its_sphere_in_HSE06": {"p": 0.001}, "isotropic_a_MHz": {"HSE06": 12.0, "DD-PBE0": 12.1, "r²SCAN": 16.5, "PBEsol": 8.65}, "core's_part_of_a_in_HSE06_MHz": -2.27, "axial_b_MHz": {"HSE06": 6.14, "DD-PBE0": 6.15, "r²SCAN": 5.94, "PBEsol": 5.47}, "principal_values_in_HSE06_MHz": [24.2, 6.2, 5.43], "axis_of_b_in_HSE06": "0.81 -0.59 0.00"}, {"nucleus": "⁴⁵Sc", "count": 1, "role": "the defect's own", "place_Å": "-0.63 -0.81 0.38", "from_the_nearest_atom_with_the_most_spin_Å": 4.21, "neighbours": "6 O at 2.05 to 2.31 Å and 1 F at 2.19 Å", "spin_on_each_atom": {"HSE06": 0.001, "DD-PBE0": 0.001, "r²SCAN": 0.002, "PBEsol": 0.002}, "spin_in_its_sphere_in_HSE06": {"d": 0.001}, "isotropic_a_MHz": {"HSE06": -0.16, "DD-PBE0": -0.17, "r²SCAN": -0.26, "PBEsol": -0.44}, "core's_part_of_a_in_HSE06_MHz": -0.12, "axial_b_MHz": {"HSE06": -0.08, "DD-PBE0": -0.09, "r²SCAN": -0.13, "PBEsol": -0.18}, "principal_values_in_HSE06_MHz": [-0.33, -0.13, -0.03], "axis_of_b_in_HSE06": "0.33 0.01 0.94", "quadrupole_coupling_eQVzz/h_MHz": {"HSE06": -19.0, "DD-PBE0": -19.1, "r²SCAN": -19.0, "PBEsol": -18.9}, "η_in_HSE06": 0.11}, {"nucleus": "¹⁷⁷Hf", "count": 1, "place_Å": "4.48 4.46 0.30", "from_the_nearest_atom_with_the_most_spin_Å": 3.22, "neighbours": "7 O at 2.07 to 2.24 Å", "spin_on_each_atom": {"HSE06": 0.159, "DD-PBE0": 0.158, "r²SCAN": 0.151, "PBEsol": 0.137}, "spin_in_its_sphere_in_HSE06": {"s": 0.001, "p": 0.002, "d": 0.132}, "isotropic_a_MHz": {"HSE06": -18.6, "DD-PBE0": -17.5, "r²SCAN": -25.1, "PBEsol": -10.4}, "axial_b_MHz": {"HSE06": 5.7, "DD-PBE0": 5.8, "r²SCAN": 4.88, "PBEsol": 5.28}, "principal_values_in_HSE06_MHz": [-25.2, -23.3, -7.15], "axis_of_b_in_HSE06": "0.98 0.20 0.07"}, {"nucleus": "¹⁷⁷Hf", "count": 1, "role": "the one with the most spin in HSE06", "place_Å": "2.44 2.02 -0.15", "neighbours": "6 O at 2.07 to 2.28 Å and 1 F at 2.19 Å", "spin_on_each_atom": {"HSE06": 0.278, "DD-PBE0": 0.273, "r²SCAN": 0.257, "PBEsol": 0.218}, "spin_in_its_sphere_in_HSE06": {"s": 0.002, "p": 0.003, "d": 0.244}, "isotropic_a_MHz": {"HSE06": -14.1, "DD-PBE0": -11.6, "r²SCAN": -16.0}, "axial_b_MHz": {"HSE06": 7.13, "DD-PBE0": 7.24, "r²SCAN": 5.33, "PBEsol": 6.24}, "principal_values_in_HSE06_MHz": [-25.0, -17.4, 0.19], "axis_of_b_in_HSE06": "0.02 1.00 -0.09"}, {"nucleus": "¹⁷⁷Hf", "count": 1, "place_Å": "4.97 1.43 -2.32", "from_the_nearest_atom_with_the_most_spin_Å": 3.39, "neighbours": "7 O at 2.05 to 2.24 Å", "spin_on_each_atom": {"HSE06": 0.029, "DD-PBE0": 0.03, "r²SCAN": 0.033, "PBEsol": 0.038}, "spin_in_its_sphere_in_HSE06": {"s": 0.001, "d": 0.028}, "isotropic_a_MHz": {"HSE06": 19.5, "DD-PBE0": 19.7, "r²SCAN": 14.5, "PBEsol": 16.7}, "axial_b_MHz": {"HSE06": -0.99, "DD-PBE0": -1.02, "r²SCAN": -0.98, "PBEsol": -1.19}, "principal_values_in_HSE06_MHz": [20.6, 20.4, 17.5], "axis_of_b_in_HSE06": "-0.27 -0.59 0.76"}, {"nucleus": "¹⁷⁷Hf", "count": 1, "place_Å": "4.97 6.62 -2.30", "from_the_nearest_atom_with_the_most_spin_Å": 5.67, "neighbours": "7 O at 2.04 to 2.26 Å", "spin_on_each_atom": {"HSE06": 0.011, "DD-PBE0": 0.011, "r²SCAN": 0.013, "PBEsol": 0.015}, "spin_in_its_sphere_in_HSE06": {"s": 0.001, "d": 0.01}, "isotropic_a_MHz": {"HSE06": 17.8, "DD-PBE0": 18.2, "r²SCAN": 16.0, "PBEsol": 18.3}, "axial_b_MHz": {"HSE06": -0.44, "DD-PBE0": -0.45, "r²SCAN": -0.43, "PBEsol": -0.54}, "principal_values_in_HSE06_MHz": [18.5, 18.0, 17.0], "axis_of_b_in_HSE06": "0.55 0.02 0.83"}, {"nucleus": "¹⁷O", "count": 1, "place_Å": "4.05 2.96 -1.17", "from_the_nearest_atom_with_the_most_spin_Å": 2.13, "neighbours": "4 Hf at 2.12 to 2.28 Å", "spin_on_each_atom": {"HSE06": 0.089, "DD-PBE0": 0.089, "r²SCAN": 0.084, "PBEsol": 0.077}, "spin_in_its_sphere_in_HSE06": {"p": 0.021}, "isotropic_a_MHz": {"HSE06": -4.25, "DD-PBE0": -4.15, "r²SCAN": -9.52, "PBEsol": -1.15}, "core's_part_of_a_in_HSE06_MHz": 4.15, "axial_b_MHz": {"HSE06": -7.07, "DD-PBE0": -7.06, "r²SCAN": -6.87, "PBEsol": -6.01}, "principal_values_in_HSE06_MHz": [-18.4, 3.45, 2.19], "axis_of_b_in_HSE06": "0.69 -0.65 -0.32", "quadrupole_coupling_eQVzz/h_MHz": {"HSE06": 0.39, "DD-PBE0": 0.38, "r²SCAN": 0.34, "PBEsol": 0.3}, "η_in_HSE06": 0.7}, {"nucleus": "¹⁷⁷Hf", "count": 1, "place_Å": "4.09 1.43 2.93", "from_the_nearest_atom_with_the_most_spin_Å": 3.54, "neighbours": "7 O at 2.04 to 2.24 Å", "spin_on_each_atom": {"HSE06": 0.01, "DD-PBE0": 0.01, "r²SCAN": 0.012, "PBEsol": 0.015}, "spin_in_its_sphere_in_HSE06": {"d": 0.01}, "isotropic_a_MHz": {"HSE06": 11.8, "DD-PBE0": 11.8, "r²SCAN": 9.47, "PBEsol": 11.0}, "axial_b_MHz": {"HSE06": -0.35, "DD-PBE0": -0.34, "r²SCAN": -0.33, "PBEsol": -0.37}, "principal_values_in_HSE06_MHz": [12.3, 12.0, 11.1], "axis_of_b_in_HSE06": "0.42 0.78 0.46"}], "agreement_between_methods": {"about": "Each is against HSE06. The overlap is 1 − Σ|s − s′|/Σ(|s| + |s′|) over all atoms, and is 1 where their spins are the same. The counts and the mean are over the shells above that have a principal value of 5 MHz or more in HSE06, and the mean is of the changes' sizes, in the principal value whose axis lies nearest to that of HSE06's largest. DD-PBE0 has nearly HSE06's share of exact exchange in this host, so their agreement is little test.", "DD-PBE0": {"overlap_of_the_atoms'_spins": 0.99, "shells_with_the_same_sign_of_a": "7 of 7", "same_strongest_shell": false, "mean_change_in_the_largest_principal_value_percent": 3}, "r²SCAN": {"overlap_of_the_atoms'_spins": 0.95, "shells_with_the_same_sign_of_a": "7 of 7", "same_strongest_shell": true, "mean_change_in_the_largest_principal_value_percent": 17}, "PBEsol": {"overlap_of_the_atoms'_spins": 0.88, "shells_with_the_same_sign_of_a": "6 of 7", "same_strongest_shell": false, "mean_change_in_the_largest_principal_value_percent": 26}}, "host_crystal": {"space_group": "P2_1/c", "primitive_cell_Å": ["5.1136 0.0000 -0.0068", "0.0000 5.1816 0.0000", "-0.8647 0.0000 5.2237"], "supercell_matrix": [[-1, 2, -1], [1, 2, 1], [2, -1, -1]], "nearest_image_Å": 12.4}, "run_times": ["a rough start in PBEsol or PBEsol+U, an HSE06 relaxation, and the couplings in HSE06 and then in the three other methods, in VASP (144 atoms): 9,979 s on 16 vCPUs (AMD EPYC)."]}